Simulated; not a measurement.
{"formula": "Ca2B2O5", "space_group": "P2_1/c", "property": "surface energy and band edges", "of": {"face": "(0 0 1)", "termination": "O, with Ca at 0.90 Å beneath it as cut"}, "method": {"name": "r²SCAN on a slab, with HSE06 for the band edges that are marked so", "program": "dft", "known_error": "In our tests on ten faces, ionisation energies were on average 0.4 eV off in HSE06 and 0.8 in r²SCAN, and up to 1.1 and 1.7 too low (MgO), and seven faces' affinities 0.3 and 0.4 eV off on average, and up to 0.9 and 1.2; the surface energy is untested."}, "notes": ["The band edges are the crystal's own, and leave out the face's states in the gap.", "The cut breaks 17.8 Ca–O (2.29 to 2.33 Å) bonds per nm², for the two new faces together.", "The slab is bare and stoichiometric. A learned potential (PET-OMat) chose its cut and starting positions, from which r²SCAN relaxed it, with its middle held. A reconstruction may have been missed.", "The remaining notes are on the crystal's structure and ground state.", "The gap in r²SCAN is typically 20 to 30% too narrow, by our tests."], "caution": "Some of these results are doubtful; see the notes after them.", "structure": {"cell": {"a": 3.543, "b": 6.344, "c": 19.254, "beta": 92.43}, "sites": [["Ca", "4e", 0.2136, 0.0535, 0.2893], ["Ca", "4e", 0.2517, 0.1905, 0.562], ["B", "4e", 0.3231, 0.7496, 0.0824], ["B", "4e", 0.3368, 0.5362, 0.3436], ["O", "4e", 0.2123, 0.7369, 0.3521], ["O", "4e", 0.259, 0.6919, 0.0152], ["O", "4e", 0.2659, 0.6117, 0.1349], ["O", "4e", 0.2982, 0.0733, 0.7831], ["O", "4e", 0.4684, 0.5464, 0.5962]], "relaxed_in": "r²SCAN", "starting_structure": "a measured one from the Crystallography Open Database", "slab": {"atoms": 72, "thickness_A": 38.5, "surface_cell": {"a": 3.54, "b": 6.34, "gamma": 90.0}}}, "values": {"surface_energy_J_per_m2": 1.14, "ionisation_energy_eV": 6.31, "electron_affinity_eV": 0.94, "ionisation_energy_hse06_eV": 7.14, "electron_affinity_hse06_eV": 0.61, "gap_at_face_eV": 4.83, "filled_surface_states_above_valence_top_eV": 0.37, "empty_surface_states_below_conduction_bottom_eV": 0.17, "tensile_surface_stress_averaged_over_directions_N_per_m": 0.9, "outer_atoms_move_out_from_slab_middle_A": {"O": -0.41}}, "ground_state": {"method": "r²SCAN", "program": "dft", "energy_above_hull_meV_per_atom": 0, "magnetic_order": "none"}, "notes_on_the_results": {"notes": ["Relaxing moves O atoms by up to 1.5 Å, so the values are of a face that has rearranged, and may no longer end as it was cut.", "The lowest of the face's empty states lies only 1.11 eV under the vacuum level, and so may reach well outside the face."]}, "run_times": {"this_property": ["The learned potential PET-OMat, first guess at the structure, which DFT may not use (36 atoms): 13 s on 4 vCPUs (AMD EPYC).", "The learned potential PET-OMat, screening and relaxations of candidate slabs, 5 runs: from 17 s (at most 128 atoms) to 16 min (at most 128 atoms, 8 faces) on 16 vCPUs (AMD EPYC), summing to 40 min.", "r²SCAN relaxation in a fixed cell, 8 runs (cell with vacuum): from 16 s (36 atoms, 15 k-points, 6 steps) to 2.0 min (216 atoms, 3 k-points, 6 steps) on 16 vCPUs (AMD EPYC), summing to 8.9 min.", "r²SCAN single point, 13 runs: from 11 s (36 atoms, 48 k-points) to 2.2 min (216 atoms, 4 k-points, cell with vacuum) on 16 vCPUs (AMD EPYC), summing to 11 min.", "r²SCAN single point, 2 runs (36 atoms): 17 s (8 k-points, cell with vacuum) and 23 s (32 k-points) on 4 vCPUs (AMD EPYC).", "r²SCAN single point with band energies, 4 runs (cell with vacuum): from 74 s (72 atoms, 24 k-points, bands at 38 k-points) to 7.1 min (216 atoms, 4 k-points, bands at 10 k-points) on 16 vCPUs (AMD EPYC), summing to 17 min.", "r²SCAN single point with band energies, 2 runs (36 atoms, 18 k-points, bands at 1 k-point): 16 to 17 s each on 4 vCPUs (AMD EPYC).", "HSE06 single point with band energies (36 atoms, 18 k-points, bands at 1 k-point): 19 s on 16 vCPUs (AMD EPYC).", "HSE06 single point, 4 runs (cell with vacuum): from 42 s (36 atoms, 8 k-points) to 2.9 min (144 atoms, 2 k-points) on 16 vCPUs (AMD EPYC), summing to 8.6 min.", "Together these used 23 vCPU-hours.", "These runs were for 4 cuts of its faces together."]}}